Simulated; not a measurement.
{"property": "capture of carriers at a defect's level", "host": "α-Al₂O₃", "formula": "Al2O3", "space_group": "R-3c", "defect": "F on a site of O next to a vacancy of Al", "symbol": "F_O–v_Al", "level": "(0/-1)", "series": ["Capture at the levels of F_O–v_Al in α-Al₂O₃", "Capture at the (0/-1) level of F_O in α-Al₂O₃, alone and with a neighbouring defect", "Capture at the (0/-1) level of v_Al in α-Al₂O₃, alone and with a neighbouring defect"], "method": "Every value is calculated by DFT, and not measured, in our plane-wave PAW DFT code. Each is under its method's name: the screened hybrid HSE06; DD-r²SCAN, which is r²SCAN with a share of 1/ε∞ = 0.322 of unscreened exact exchange; the middle-range hybrid HISS; or plain r²SCAN, whose gap is too narrow. The cell has 190 sites, on r²SCAN's lattice, with one mean-value k-point and smooth cutoffs centred on 510 eV (HSE06 and HISS) and 570 eV (DD-r²SCAN and r²SCAN). Each charge's start came from a search of many sites, shapes and spins in r²SCAN and HSE06, on an earlier build. HSE06 relaxed those starts. To find two states that a downhill path joins, one charge's structure is then given the other charge and relaxed. Each method relaxed both states at those spins, and followed each along the line through the minima, with closed shells kept unpolarised. Lower electronic states were searched for at both minima's structures, and not at the other points. The points take a looser SCF tolerance than the default, which moved a test's energy by under 0.2 meV. Where the carrier leaves its orbital on the defect, the difference of the two curves is extended as a straight line. Levels have Kumagai and Oba's correction (Phys. Rev. B 89, 195205), and count from that method's own band edges. The ions beyond the cell are added, as a second vibration that a point charge displaces, to the relaxation energies, Huang–Rhys factors, light, barriers and cross-sections. Cross-sections follow Alkauskas, Yan and Van de Walle (Phys. Rev. B 90, 075202), on each method's anharmonic curves. All take HSE06's electron–phonon coupling with the bands within 26 meV of the edge, uncorrected for the cell's charge, and a point charge's Sommerfeld factor at HSE06's harmonic mean mass. That analysis is by our own code. There is no spin–orbit coupling, dispersion term, vibrational entropy or narrowing of the gap by vibrations.", "lab_check": {"result": "This kind missed most of the marks that were set before it was compared with measurements. Only its levels passed. The figures are HSE06's, mostly for Si, Ge and GaN, and no gate oxide or silicon nitride was checked.", "levels": "Passed in HSE06 and DD-r²SCAN, and missed in the other two. 55 of 57 were found, and missed by 0.13 eV on average (10% of the gap), and by up to 0.67. DD-r²SCAN's missed by 0.13, HISS's by 0.18 and r²SCAN's by 0.28. Differences within a host missed by 0.14 eV, which is 90% of their mean size, though those over 0.2 eV had the right sign in 93% of pairs. The only three in oxides (Ga₂O₃ and ZnO) were all about 0.4 eV too shallow (34 to 71% of their depth). HSE06's gaps of GaN and AlN are 8% too narrow, and the other hybrids' 5 to 16% too wide. Oxides' gaps may be further off.", "relaxation_energies": "Missed. 20 were too large by 0.17 eV on average (53% of the measured mean), as an offset and not a factor, and the other hybrids' were larger still. In GaN about 0.07 eV of that comes from how the measured ones are defined. Changes within a host were good to 28%, and those over 0.1 eV had the right sign in 96% of pairs. Ten phonon energies were 37% too low, largely as they leave out the ions beyond the cell.", "light": "Missed. All 16 energies were too low, by 0.45 eV on average (17%; DD-r²SCAN's missed by 12% and HISS's by 11%) and by up to 1.3 in ZnO, though changes over 0.2 eV within a host all had the right sign. Ten widths in GaN were within 11% on average, but their order was unreliable.", "cross_sections": "Missed badly. 30 of 44 got a value. The 16 that release under three times their relaxation energy were off by a median factor of 10, and by up to 10⁵. The other 14 were off by a median factor of about 6,000, and by up to 10¹⁰ or more, nearly all too low, as were all 7 at attractive centres.", "barriers": "Missed. The cross-sections' own had a value for only 11, which missed by 0.02 eV on average, or as much as their size. Of the 16 classical barriers on the curves, 8 were under 0.1 eV, and the rest were 0.12 to 2.3 eV. So a high barrier or a small cross-section here doesn't show that the real capture is slow."}, "known_error": "A random sample, of 69 levels of 25 defects, was repeated in HSE06 in a cell about twice as large, at one k-point. In gaps over 2 eV the levels moved by 0.3% of the gap on average, the relaxation energies by 1.5% of their mean and the barriers by 5% of theirs. In narrower gaps those were 1.3%, 7% and 27%, the last mostly in a few cases. Cross-sections typically moved under twofold, but at worst by over 10⁵ (in Ge). By the later, fuller set of those repeats, about one in nine distances between the minima, and one in seven Huang–Rhys factors, moved by 10% or more. Searching 26 crossings in all coordinates changed their barriers by about 20% of their mean, and lowered 5 by over 0.1 eV. In a small cell, VASP's HSE06 repeated 172 sums of the two relaxation energies to 0.3% of their mean in the wider gaps, and to 0.5% in the narrower. In one more it ended in another electronic state, and was 55% higher. A barrier that rests on an extended curve is rough. Searching 61 defects again, with three times the random moves, found a lower state at 7 of their 183 stable charges (4%).", "definitions": "Q is the mass-weighted distance along the straight line from the higher charge's minimum (x = 0) to the lower's (x = 1). A charge's relaxation energy is its energy at the other's structure above its own minimum. Its phonon energy is from the cell's curvature along Q about that minimum, and its Huang–Rhys factor counts the phonons in its relaxation. A barrier on the curves is the least classical energy at which the two states meet, with the carrier at its band's edge. Tunnelling or a crossing off the line can make a real activation energy far lower, and a repulsive centre's field adds to it. Marcus's is (released − λ)²/4λ, for the mean relaxation energy λ, where the two are within twofold. A capture is inverted if it releases more than the final charge's relaxation energy. Light's energies are vertical ones, between the level and that band's edge. They're given where they lie in the gap and both charges keep the carrier on the defect, and don't show that it glows. A width is at half height, for a Gaussian. It takes one vibration along the line for all those in the cell, and so is narrower than they would give wherever soft and stiff ones both take part. A cross-section is for direct capture by many phonons alone, into one final structure, and is the coefficient over √(3kT/m), with the density-of-states mass. It leaves out capture through excited or hydrogen-like states, other vibrations, Auger capture and light, so a real one can be far larger. The carrier is taken to be in its band, though many oxides trap holes by themselves. A host's atom between the sites, with an empty site beside it, has sometimes just swung aside by about 1 Å, with its bonds whole. A small v is a vacancy.", "notes_with_values_in_HSE06_unless_they_name_another_method": ["Some of these results are doubtful; see the notes after them."], "band_gap_eV": {"HSE06": 8.11, "DD-r²SCAN": 10.15, "HISS": 9.45, "r²SCAN": 7.15}, "level_above_valence_band_eV": {"HSE06": 1.55, "DD-r²SCAN": 2.64, "HISS": 2.1, "r²SCAN": 0.85}, "distance_between_the_minima_u½Å": {"HSE06": 1.51, "DD-r²SCAN": 1.59, "HISS": 1.59, "r²SCAN": 0.95}, "longest_move_of_an_atom_Å": {"HSE06": 0.15, "DD-r²SCAN": 0.16, "HISS": 0.16, "r²SCAN": 0.07}, "part_of_each_relaxation_energy_from_ions_beyond_the_cell_eV": 0.39, "states": [{"charge": 0, "net_spin_μB": 2, "structure_in_HSE06": "One F lies on a 4-fold site of O, with 3 Al at 1.85 to 2.06 Å. A 6-fold site of Al is empty, 1.94 Å from the F.", "relaxation_energy_eV": {"HSE06": 1.16, "DD-r²SCAN": 1.61, "HISS": 1.6, "r²SCAN": 0.68}, "phonon_energy_meV": {"HSE06": 61, "DD-r²SCAN": 65, "HISS": 65, "r²SCAN": 54}, "Huang_Rhys_factor": {"HSE06": 16.0, "DD-r²SCAN": 22.0, "HISS": 22.0, "r²SCAN": 8.9}}, {"charge": -1, "net_spin_μB": 1, "structure_in_HSE06": "One F lies on a 4-fold site of O, with 3 Al at 1.84 to 2.05 Å. A 6-fold site of Al is empty, 1.96 Å from the F.", "relaxation_energy_eV": {"HSE06": 1.26, "DD-r²SCAN": 1.67, "HISS": 1.67, "r²SCAN": 0.78}, "phonon_energy_meV": {"HSE06": 64, "DD-r²SCAN": 67, "HISS": 68, "r²SCAN": 58}, "Huang_Rhys_factor": {"HSE06": 17.0, "DD-r²SCAN": 23.0, "HISS": 23.0, "r²SCAN": 10.0}}], "electron_capture": {"reaction": "F_O–v_Al(0) + e⁻ → F_O–v_Al(-1)", "centre": "neutral", "energy_released_eV": {"HSE06": 6.56, "DD-r²SCAN": 7.51, "HISS": 7.35, "r²SCAN": 6.3}, "barrier_rests_on_an_extended_curve_in": "HSE06, DD-r²SCAN and HISS", "barrier_on_the_curves_eV": {"HSE06": "over 2.5", "DD-r²SCAN": "over 2.5", "HISS": "over 2.5", "r²SCAN": "over 2.5"}, "Marcus's_barrier_eV": {"HSE06": "over 2.5", "DD-r²SCAN": "over 2.5", "HISS": "over 2.5", "r²SCAN": "over 2.5"}, "emitted_light_eV": {"HSE06": 5.3, "DD-r²SCAN": 5.84, "HISS": 5.68, "r²SCAN": 5.52}, "its_width_at_0_K_eV": {"HSE06": 0.62, "DD-r²SCAN": 0.77, "HISS": 0.75, "r²SCAN": 0.62}, "absorbed_light_that_frees_the_carrier_eV": {"HSE06": 7.72, "DD-r²SCAN": 9.12, "HISS": 8.95, "r²SCAN": 6.98}, "doubts_on_the_cross_section": "In HSE06 the capture releases over three times its relaxation energy, where one vibration gives far too little, and other routes usually take over.", "direct_multiphonon_cross_section_at_300_K_cm²": {"HSE06": "under 1e-24", "DD-r²SCAN": "under 1e-24", "HISS": "under 1e-24", "r²SCAN": "under 1e-24"}, "in_HSE06": {"coupling_eV_per_u½Å": 0.014, "coupling_taken_at": "F_O–v_Al(0)", "Sommerfeld_factor_at_300_K": 1.0}}, "hole_capture": {"reaction": "F_O–v_Al(-1) + h⁺ → F_O–v_Al(0)", "centre": "attractive", "energy_released_eV": {"HSE06": 1.55, "DD-r²SCAN": 2.64, "HISS": 2.1, "r²SCAN": 0.85}, "barrier_rests_on_an_extended_curve_in": "HSE06, DD-r²SCAN, HISS and r²SCAN", "barrier_on_the_curves_eV": {"HSE06": 0.03, "HISS": 0.05, "r²SCAN": 0.01}, "Marcus's_barrier_eV": {"HSE06": 0.02, "DD-r²SCAN": 0.15, "HISS": 0.03, "r²SCAN": 0.0}, "emitted_light_eV": {"HSE06": 0.4, "DD-r²SCAN": 1.03, "HISS": 0.5, "r²SCAN": 0.17}, "its_width_at_0_K_eV": {"DD-r²SCAN": 0.75}, "absorbed_light_that_frees_the_carrier_eV": {"HSE06": 2.82, "DD-r²SCAN": 4.31, "HISS": 3.77, "r²SCAN": 1.63}, "doubts_on_the_cross_section": "The coupling along the line is very weak, as it is where symmetry forbids it, so other vibrations, or a band just past the edge, may carry the capture. An attractive centre often captures much faster through its hydrogen-like states.", "direct_multiphonon_cross_section_at_300_K_cm²": {"HSE06": 4.3e-18, "DD-r²SCAN": 1.7e-19, "HISS": 2.7e-18, "r²SCAN": 2.9e-18}, "its_range_among_the_hybrids_in_decades": 1.4, "in_HSE06": {"coupling_eV_per_u½Å": 0.0003, "coupling_taken_at": "F_O–v_Al(0)", "Sommerfeld_factor_at_300_K": 15.0, "coefficient_at_300_K_cm³_per_s": 3.4e-11, "cross_section_cm²": {"150 K": 8.4e-18, "450 K": 3e-18}, "its_activation_energy_near_300_K_eV": -0.02}}, "agreement_between_methods": {"the_level_lies": {"in the gap's lower half": "HSE06, DD-r²SCAN, HISS and r²SCAN"}, "the_lower_barrier_on_the_curves_is": {"the hole's": "HSE06, DD-r²SCAN, HISS and r²SCAN"}, "the_electron's_capture_is": {"inverted": "HSE06, DD-r²SCAN, HISS and r²SCAN"}, "the_hole's_capture_is": {"inverted": "HSE06, DD-r²SCAN, HISS and r²SCAN"}, "range_of_λ_among_the_hybrids_as_percent_of_its_mean": 29}, "atoms_in_HSE06": {"orbital_that_takes_the_carrier": "By Löwdin's projections at x = 0.5 and one k-point, which can make like atoms differ, it has 58% on O1 (mostly p), 11% on O7 (mostly p), 6% on O2 (mostly p) and 5% on O3 (mostly p), and 4% on the half of the atoms that is furthest from the defect.", "bonds_and_near_distances_that_change_most_Å_from_0_to_-1": ["O1–O2 3.259 → 3.130", "Al5–O9 1.901 → 2.029", "Al4–O8 1.865 → 1.986", "O1–Al4 1.938 → 1.831", "Al5–O1 1.865 → 1.762", "O1–Al6 1.930 → 1.837", "O7–Al7 1.901 → 1.808", "O5–O1 4.116 → 4.052", "O1–F1 3.152 → 3.088"], "shortest_distances_between_a_vacancy's_neighbours_Å": ["O–O 2.67 → 2.67 (2.53 in the perfect crystal)", "O–O 2.67 → 2.67 (2.53 in the perfect crystal)", "O–O 2.68 → 2.69 (2.53 in the perfect crystal)", "O–O 2.81 → 2.81 (2.62 in the perfect crystal)", "O–F 2.80 → 2.82 (2.62 in the perfect crystal)", "O–O 2.82 → 2.83 (2.62 in the perfect crystal)"], "columns": "atom | place at x = 0, in Å from the defect's middle | move to x = 1, in Å | moments at x = 0 and 1, in μB | Bader charges likewise", "nearest_atoms": ["F1 | 0.46 0.73 -0.45 | 0.00 0.01 0.00 | 0.00 0.00 | -0.93 -0.93", "Al1 | -0.50 2.07 -1.28 | 0.00 0.00 0.00 | 0.00 0.00 | 2.60 2.59", "Al2 | 1.97 0.67 -1.75 | 0.00 -0.01 0.00 | 0.00 0.00 | 2.59 2.59", "Al3 | 1.91 0.57 1.01 | -0.01 0.00 0.00 | 0.00 0.00 | 2.59 2.59", "O1 | 0.37 -2.42 -0.41 | -0.08 0.08 -0.04 | 0.73 0.02 | -1.05 -1.69", "O2 | -2.34 -0.61 -0.41 | 0.01 -0.01 0.00 | 0.73 0.73 | -1.05 -1.04", "O3 | -1.24 -2.06 1.86 | 0.00 0.01 0.02 | 0.03 0.01 | -1.69 -1.70", "O4 | 1.09 -0.73 1.86 | 0.01 0.01 0.03 | 0.01 0.00 | -1.69 -1.70", "O5 | -1.22 0.61 1.87 | 0.00 0.01 0.00 | 0.01 0.01 | -1.70 -1.70", "Al4 | -0.51 -3.40 1.01 | 0.05 0.10 -0.09 | 0.01 0.00 | 2.59 2.59", "Al5 | 1.99 -2.10 -1.28 | -0.12 -0.01 0.08 | 0.01 0.00 | 2.59 2.59", "Al6 | -0.47 -3.51 -1.76 | 0.05 0.02 0.07 | 0.01 0.00 | 2.59 2.58", "O6 | -4.27 0.61 -0.40 | 0.00 0.00 0.00 | 0.13 0.12 | -1.62 -1.63", "O7 | 0.28 -4.70 -0.40 | -0.01 -0.10 -0.01 | 0.13 0.00 | -1.62 -1.72", "O8 | -1.39 -4.86 1.77 | 0.00 0.02 -0.01 | 0.00 0.00 | -1.73 -1.72", "O9 | 3.39 -2.10 -2.57 | -0.01 0.01 0.01 | 0.00 0.00 | -1.73 -1.73", "Al7 | -0.46 -6.24 -1.25 | 0.00 0.00 0.01 | 0.01 0.00 | 2.59 2.59"]}, "curves_in_HSE06": {"columns": "x | Q in u½Å | the cell's energy in eV above its own minimum, of F_O–v_Al(0) | of F_O–v_Al(-1). Brackets mark a point that the curve leaves out, as one charge's electrons are changing their state there or before it, and a dash one that wasn't obtained.", "points": ["-1.54 | -2.33 | 2.607 | –", "-1.14 | -1.72 | 1.405 | –", "-0.75 | -1.14 | 0.606 | (1.984)", "-0.38 | -0.57 | 0.149 | 1.376", "0.00 | 0.00 | 0.000 | 0.867", "0.25 | 0.38 | 0.063 | 0.548", "0.50 | 0.76 | 0.240 | 0.266", "0.75 | 1.14 | 0.495 | 0.070", "1.00 | 1.51 | (0.763) | 0.000", "1.36 | 2.05 | (1.124) | 0.149", "1.71 | 2.59 | (1.638) | 0.606", "2.08 | 3.15 | – | 1.405", "2.46 | 3.72 | – | 2.606"]}, "repeats": {"HSE06_in_80_sites_at_one_k_point": {"level_above_valence_band_eV": 1.53, "distance_u½Å": 1.44, "relaxation_energies_eV": [1.19, 1.25], "barriers_eV": {"electron": "over 2.5", "hole": 0.02}}}, "host_crystal": {"primitive_cell_Å": ["-4.7596 0.0000 0.0000", "2.3798 -4.1219 0.0000", "-2.3798 1.3740 4.3321"], "supercell_matrix": [[-2, -3, -1], [0, 2, -1], [3, 0, -1]], "nearest_image_Å": 12.7, "means_over_directions_in_r²SCAN": {"optical_permittivity": 3.1, "static_permittivity": 10.1, "mean_longitudinal_optical_phonon_meV": 108}, "masses_of_one_band_and_valley_in_HSE06": {"electron": {"density_of_states": 0.38, "harmonic_mean": 0.38}, "hole": {"density_of_states": 2.1, "harmonic_mean": 0.9}}}, "notes_on_the_results": {"notes_with_values_in_HSE06_unless_they_name_another_method": ["In HSE06 the carrier moves to other atoms on the way to the conduction band, and the curves follow it. Its first orbital might give a lower barrier.", "In HSE06 the carrier changes its orbital on the defect between the minima. The curves keep to one orbital, so barriers beyond that change are less sure."]}, "run_times": ["HSE06 relaxation and search for lower electronic states in our DFT code, 3 runs (189 atoms): 26 to 40 s each on one H100.", "HSE06 in our DFT code: both charges' relaxations, the points of both curves, and the searches for lower electronic states, 2 runs (79 to 189 atoms): 93 to 178 s each on one H100.", "HSE06 relaxation of the perfect supercell, and band edges in the primitive cell, in our DFT code, 2 runs (80 to 190 atoms): 9 to 22 s each on one H200.", "HSE06 electron–phonon couplings with the band edges in our DFT code (189 atoms): 143 s on one H100.", "DD-r²SCAN in our DFT code: both charges' relaxations, the points of both curves, and the searches for lower electronic states (189 atoms): 255 s on one H100.", "DD-r²SCAN relaxation of the perfect supercell, and band edges in the primitive cell, in our DFT code (190 atoms): 15 s on one H100.", "HISS in our DFT code: both charges' relaxations, the points of both curves, and the searches for lower electronic states (189 atoms): 280 s on one H100.", "HISS relaxation of the perfect supercell, and band edges in the primitive cell, in our DFT code (190 atoms): 28 s on one H200.", "r²SCAN in our DFT code: both charges' relaxations, the points of both curves, and the searches for lower electronic states (189 atoms): 1,121 s on 32 vCPUs (AMD EPYC 9755).", "r²SCAN relaxation of the perfect supercell, and band edges in the primitive cell, in our DFT code (190 atoms): 20 s on 32 vCPUs (Intel Xeon)."]}